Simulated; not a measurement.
{"formula": "Ca3PtGa3Ge2", "space_group": "P-62m", "property": "orbital make-up of the electronic states", "method": {"name": "r²SCAN, with Löwdin's projections of the states", "program": "our DFT code", "known_error": "In our tests on 61 crystals, our DFT code and VASP agreed within 0.05 eV on a centre and 1 point on a share nine times in ten, but another choice of orbitals often changes a share by 10 to 60% of itself, and typically moves a centre by 0.1 eV, or by 0.3 for an early metal's d and 0.7 for a metal's p."}, "notes": ["Our DFT code projects the states on free atoms' orbitals, made orthogonal by Löwdin's method, and our own script averages over energy, so counts and shares are approximate.", "A shell's centre is the mean energy of the middle 80% of its filled states, over all its element's atoms, and its marks are the means around their 10% and 90% points. Its count includes its share of the bonds, so a formally empty shell has one too.", "Energies are from the Fermi level, and states are counted down to −12 eV, or −17 for Ga 4s, Ga 4p, Ge 4s and Ge 4p. A shell may have gaps between its marks, so its centre is a mean and needn't be a level. Weight in a distant band can pull a mark far out, and the centre too.", "Densities of states are of both spins, and are converged to about 5%, except beside narrow peaks and in dips. Those at the Fermi level are averaged over about 0.1 eV, so beside a steep edge they take in its tail.", "The rest of the states lies in shells that aren't named, such as most elements' outer s, or in no orbital, as between the atoms. Most metals' empty p shells aren't projected on, so their neighbours' counts and shares take in part of that weight.", "The empty d shell of Ca is projected on for the shares, and not for the counts.", "The d shell of Ca is wide enough to take in part of the neighbours' states, so its weight at the Fermi level can be too high.", "These states are calculated without spin–orbit coupling, which would split Pt 5d."], "values": {"filled_shells": {"Pt 5d": {"electrons_per_atom": 9.0, "centre_eV": -3.27, "lower_mark_eV": -4.6, "upper_mark_eV": -2.1}, "Ga 4s": {"electrons_per_atom": 1.2, "centre_eV": -6.35, "lower_mark_eV": -9.5, "upper_mark_eV": -1.9}, "Ga 4p": {"electrons_per_atom": 2.4, "centre_eV": -3.11, "lower_mark_eV": -8.1, "upper_mark_eV": -0.4}, "Ge 4s": {"electrons_per_atom": 1.5, "centre_eV": -8.14, "lower_mark_eV": -9.7, "upper_mark_eV": -4.0}, "Ge 4p": {"electrons_per_atom": 3.5, "centre_eV": -1.97, "lower_mark_eV": -5.3, "upper_mark_eV": -0.5}}, "states_at_the_fermi_level_per_eV_per_atom": 0.26, "mean_states_per_eV_per_atom_in_ranges_from_the_fermi_level": {"−1.5 to 0 eV": 0.51, "−0.3 to 0 eV": 0.46, "0 to 0.3 eV": 0.19, "0 to 1.5 eV": 0.21}, "shares_at_the_fermi_level_percent": {"Ga 4p": 32, "Ge 4p": 27, "Ca 3d": 24, "Ga 4s": 6, "Pt 5d": 4, "Ge 4s": 1, "the rest": 6}, "states_at_the_fermi_level_per_eV_per_atom_of_its_element": {"Ca 3d": 0.18, "Pt 5d": 0.093, "Ga 4s": 0.046, "Ga 4p": 0.25, "Ge 4s": 0.007, "Ge 4p": 0.32}}, "structure": {"cell": {"a": 6.96, "c": 4.321}, "sites": [["Ca", "3f", 0.423, 0, 0], ["Pt", "1a", 0, 0, 0], ["Ga", "3g", 0.7667, 0, 0.5], ["Ge", "2d", "1/3", "2/3", 0.5]], "relaxed_in": "r²SCAN", "starting_structure": "a calculated one from the Alexandria database"}, "ground_state": {"method": "r²SCAN", "program": "our DFT code", "energy_above_hull_meV_per_atom": 0, "magnetic_order": "none"}, "notes_on_the_results": {"notes": ["Within 1.5 eV of the Fermi level the density of states, per eV and atom and averaged over about 0.1 eV, is highest (0.63) at −0.30 eV. Within 1.5 eV of the Fermi level it is lowest (0.11) at +0.45 eV."]}, "run_times": {"this_property": ["Our DFT code, r²SCAN single point with density of states, 2 runs (9 atoms, 288 k-points, 1,815-point k-mesh for the density of states): 18 s each on 16 vCPUs (AMD EPYC).", "Of these, the runs added for the analysis of the shells (methods run: r²SCAN) used 4.8 vCPU-minutes.", "Of these, the runs added for the analysis of the Fermi level (methods run: r²SCAN) used 4.8 vCPU-minutes.", "A calculation may also rest on runs that weren't added for it."]}}